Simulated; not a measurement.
{"formula": "C14H16N2O8Zn", "space_group": "P-1", "property": "surface energy and band edges", "of": {"face": "(1 2 0)", "termination": "HO, with H at 0.19 Å beneath it as cut"}, "method": {"name": "r²SCAN+rVV10 on a slab, with HSE06 for the band edges that are marked so", "program": "dft", "known_error": "In our tests on ten faces, ionisation energies were on average 0.4 eV off in HSE06 and 0.8 in r²SCAN, and up to 1.1 and 1.7 too low (MgO), and seven faces' affinities 0.3 and 0.4 eV off on average, and up to 0.9 and 1.2; the surface energy is untested."}, "notes": ["The band edges are the crystal's own, and leave out the face's states in the gap.", "Layers, chains or molecules can stay where the learned potential left them, with forces under the limit, so the outer atoms' moves are unsure.", "The cut breaks 1.8 Zn–O (2.16 Å) bonds per nm², for the two new faces together.", "The slab is bare and stoichiometric. A learned potential (PET-OMat) chose its cut and starting positions, from which r²SCAN+rVV10 relaxed it, with its middle held. A reconstruction may have been missed.", "The remaining notes are on the crystal's structure and ground state.", "The gap in r²SCAN+rVV10 is typically 20 to 30% too narrow, by our tests."], "structure": {"cell": {"a": 5.315, "b": 7.014, "c": 9.787, "alpha": 88.05, "beta": 84.94, "gamma": 74.6}, "sites": [["N", "2i", 0.1411, 0.3222, 0.8315], ["H", "2i", 0.18, 0.8236, 0.4227], ["H", "2i", 0.2539, 0.0479, 0.4398], ["H", "2i", 0.2321, 0.5271, 0.098], ["H", "2i", 0.3473, 0.3842, 0.327], ["H", "2i", 0.3564, 0.794, 0.8485], ["H", "2i", 0.4363, 0.3058, 0.5163], ["H", "2i", 0.5134, 0.7945, 0.9825], ["H", "2i", 0.5146, 0.1797, 0.7547], ["Zn", "1a", 0, 0, 0], ["C", "2i", 0.0322, 0.4687, 0.57], ["C", "2i", 0.0403, 0.944, 0.6955], ["C", "2i", 0.09, 0.9816, 0.4351], ["C", "2i", 0.0959, 0.5539, 0.1883], ["C", "2i", 0.1528, 0.4797, 0.3169], ["C", "2i", 0.2803, 0.3504, 0.5972], ["C", "2i", 0.331, 0.2786, 0.7273], ["O", "2i", 0.1042, 1.0025, 0.1943], ["O", "2i", 0.1836, 0.2372, 0.9523], ["O", "2i", 0.2728, 0.8404, 0.6887], ["O", "2i", 0.3487, 0.782, 0.9503]], "relaxed_in": "r²SCAN+rVV10", "starting_structure": "a measured one from the Crystallography Open Database", "slab": {"atoms": 246, "thickness_A": 19.4, "surface_cell": {"a": 9.79, "b": 11.07, "gamma": 86.4}}}, "values": {"surface_energy_J_per_m2": 0.17, "ionisation_energy_eV": 6.02, "electron_affinity_eV": 3.97, "ionisation_energy_hse06_eV": 6.61, "electron_affinity_hse06_eV": 3.74, "gap_at_face_eV": 1.94, "filled_surface_states_above_valence_top_eV": 0.11, "tensile_surface_stress_averaged_over_directions_N_per_m": 0.1, "outer_atoms_move_out_from_slab_middle_A": {"H": 0.14, "O": -0.23}}, "ground_state": {"method": "r²SCAN+rVV10", "program": "dft", "energy_above_hull_meV_per_atom": 235, "magnetic_order": "none"}, "notes_on_the_results": {"notes": ["The remaining notes are on the crystal's structure and ground state.", "Its volume ends 6% smaller than in the measured structure from which it began. The calculation leaves out thermal and zero-point expansion."]}, "run_times": {"this_property": ["The learned potential PET-OMat, first guess at the structure, which DFT may not use (41 atoms): 21 s on 4 vCPUs (AMD EPYC).", "The learned potential PET-OMat, screening and relaxations of candidate slabs, 4 runs: from 4.4 min (at most 128 atoms, 1 face) to 13 min (at most 128 atoms, 11 faces) on 16 vCPUs, summing to 29 min.", "r²SCAN+rVV10 relaxation in a fixed cell, 8 runs (cell with vacuum): from 37 s (82 atoms, 8 k-points, 10 steps) to 2.5 min (205 atoms, 6 k-points, 12 steps) on 16 vCPUs (AMD EPYC), summing to 11 min.", "r²SCAN+rVV10 single point, 18 runs: from 7 s (41 atoms, 48 k-points) to 71 s (205 atoms, 9 k-points, cell with vacuum) on 16 vCPUs, summing to 8.6 min.", "r²SCAN+rVV10 single point with band energies, 6 runs: from 7 s (41 atoms, 30 k-points, bands at 1 k-point) to 2.0 min (205 atoms, 9 k-points, bands at 17 k-points, cell with vacuum) on 16 vCPUs (AMD EPYC), summing to 5.7 min.", "HSE06 single point with band energies (41 atoms, 30 k-points, bands at 3 k-points): 32 s on 16 vCPUs (AMD EPYC).", "HSE06 single point, 4 runs (cell with vacuum): from 61 s (123 atoms, 4 k-points) to 2.9 min (164 atoms, 4 k-points) on 16 vCPUs, summing to 6.8 min.", "Together these used 17 vCPU-hours.", "These runs were for 4 cuts of its faces together."]}}